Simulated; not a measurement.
{"property": "adsorption energy beyond DFT", "adsorbate": "Hf(NMe2)4", "adsorbate_name": "tetrakis(dimethylamido)hafnium", "adsorbate_formula": "C8H24HfN4", "surface": "bare Ru(0001)", "series": ["Adsorption of compounds of Hf on bare Ru(0001), changing the ligands", "Adsorption of the compounds M(NMe2)4 on bare Ru(0001), changing the central atom M", "Adsorption of Hf(NMe2)4 on the close-packed faces of bare metals, changing the metal", "Adsorption of Hf(NMe2)4 on the metals, nitrides and oxides that meet in selective deposition, changing the surface", "Adsorption of Hf(NMe2)4 on Ru(0001), changing how the surface is ended"], "definition": "The energy of the slab with one adsorbate, less those of the relaxed clean slab and the free adsorbate, so that a negative one means binding. It has no zero-point, thermal or spin–orbit term.", "slab": "The slab was cut from the bulk crystal, with 4 atomic layers. The lowest 2 are held at the bulk's places. Its cell has 64 Ru, and one adsorbate on one side, which is 0.99 per nm².", "structures": "A value beyond DFT is from single points on r²SCAN+rVV10's lattice and structures, and not at its own minimum. The structure with the adsorbate is the lowest found in which it stays whole, from poses that learned potentials proposed. Its Hf is bonded to 1 Ru of the surface; 3 of its N are each bonded to 1 Ru of the surface.", "methods": {"RPA": "Exact exchange and the RPA's correlation on PBEsol's orbitals, with PAW, cutoffs of 570 eV for the orbitals and 200 eV for the response, and the DFT code's own corrections for that cutoff and for the mesh. It takes the whole slab, without spin, in a cell 26 Å high, with a shifted 2×2 mesh, and the free adsorbate in a box. The slab has Fermi–Dirac smearing of 0.1 eV.", "the functionals": "Plane-wave PAW DFT, with a dipole correction and Gaussian smearing of 0.2 eV, extrapolated to none. r²SCAN+rVV10 relaxed the slabs at a cutoff of 570 eV with a shifted 2×2 mesh, and their energies are single points with a shifted 3×3 mesh. rev-vdW-DF2 and vdW-DF2 each relaxed the lowest structure and its references again, with no search of its own (so a looser form may be lower in it) and with the slab scaled to its own lattice, at 510 eV (570 for vdW-DF2). The free adsorbate is in a box, at Γ with 0.01 eV of smearing, relaxed from a conformer that the learned potential OrbMol chose. The DFT code's cutoffs are the middle of a smooth edge, and its single points have its search for lower electronic states. The slab's runs have no spin."}, "known_errors": {"beyond DFT": "This sort of face and adsorbate is unchecked against measurements. Against 16 measured energies of NH₃ and small organic molecules on Cu, Ag, Au and Pt, RPA erred by 0.12 eV (18%) on average, and missed our marks for changes between like cases; r²SCAN+rVV10 erred by 0.22 eV (31%) in the same cases. In tests of convergence alone, a finer mesh or a higher response cutoff moved the RPA by 0.01 eV (1%) on average.", "the functionals": "Against 16 measured energies of NH₃ and small organic molecules on Cu, Ag, Au and Pt, r²SCAN+rVV10 failed our check. It missed them by 0.22 eV on average (31% of their mean), always binding too strongly, and changes between like cases by 0.22 eV (42%). The other methods' errors in the energies were 11% in rev-vdW-DF2, 34% in vdW-DF2 and 55% in RPBE (4 cases). None of those adsorbates had Hf. Against the RPA on its own structures, on Cu, Ru, Mo and TiN, r²SCAN+rVV10 bound molecules more strongly by 0.42 eV on average (44%, in 38 cases), and atoms and radicals by 0.45 eV (12%, in 17). rev-vdW-DF2 did so by 21% and 13%. In 70 random cases, two searches that were at least as thorough as this one differed by over 0.05 eV in five (by up to 1.2 eV, or about 50%), and in a sixth only one of them found a minimum with the molecule whole. So a lower structure is missed in a few per cent or more. In 25 cases, 1.3 to 2 times the area moved the energy by 0.02 eV on average (1%), and 0.19 at most. On ten metallic faces two more held layers moved CO's and O's energies by 0.06 eV on average (2%), and by 0.13 at most."}, "adsorption_energy_eV": {"RPA": -3.07, "r²SCAN+rVV10": -4.0, "rev-vdW-DF2": -3.34, "vdW-DF2": -1.82}, "agreement": "All the methods agree on the sign.", "structure": {"about": "In Å, from the slab's nearest atom, with z along the outward normal.", "cell_ang": [[10.788, 0.0, 0.0], [-5.394, 9.343, 0.0], [0.0, 0.0, 30.0]], "adsorbate": ["Hf -1.36 -3.88 2.52", "C -0.19 -0.96 2.75", "N -1.36 -1.74 2.36", "C -2.54 -0.97 2.76", "H -0.16 0.01 2.21", "H -0.23 -0.69 3.82", "H 0.74 -1.48 2.54", "H -2.50 -0.72 3.83", "H -3.47 -1.49 2.54", "H -2.57 0.01 2.22", "C 1.64 -4.29 2.87", "N 0.46 -4.97 2.34", "C 0.56 -6.37 2.76", "H 2.57 -4.72 2.44", "H 1.65 -3.23 2.60", "H 1.69 -4.39 3.96", "H -0.34 -6.94 2.52", "H 0.78 -6.44 3.83", "H 1.42 -6.87 2.24", "C -1.36 -2.76 5.59", "N -1.36 -3.81 4.60", "C -1.37 -5.09 5.27", "H -1.34 -1.78 5.13", "H -0.48 -2.83 6.26", "H -2.25 -2.81 6.23", "H -1.38 -5.92 4.57", "H -0.49 -5.23 5.92", "H -2.26 -5.21 5.92", "C -3.29 -6.37 2.75", "N -3.18 -4.98 2.34", "C -4.36 -4.29 2.87", "H -2.39 -6.94 2.52", "H -3.51 -6.45 3.83", "H -4.14 -6.87 2.24", "H -4.37 -3.23 2.61", "H -5.29 -4.72 2.45", "H -4.41 -4.39 3.96"], "nearest_atoms_of_the_slab": ["Ru 0.00 0.00 0.00", "Ru -2.80 -4.74 0.16", "Ru 0.08 -4.73 0.16", "Ru -2.72 0.00 0.00", "Ru -1.36 -2.25 0.18", "Ru -4.07 -7.04 0.00", "Ru 1.35 -7.04 0.00", "Ru 2.71 -4.69 -0.01", "Ru -5.43 -4.69 -0.01", "Ru -1.36 -7.06 0.00", "Ru -4.08 -2.34 0.00", "Ru 1.37 -2.34 0.00", "Ru -1.36 2.33 0.00", "Ru -2.69 -9.37 0.00", "Ru -0.03 -9.37 0.00", "Ru 4.03 -2.34 0.00"]}, "run_times": ["the RPA on PBEsol's orbitals, in the DFT code, 2 runs (64 to 101 atoms): 206 to 244 s each on one H200.", "the RPA on PBEsol's orbitals, for the free adsorbate, in the DFT code (37 atoms): 140 s on one H200."]}